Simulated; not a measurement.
{"formula": "RuIrTe6", "space_group": "P-1", "property": "Mössbauer parameters", "of": {"nucleus": "99Ru"}, "method": {"name": "r²SCAN+rVV10", "program": "dft", "known_error": "In our tests its isomer shifts missed 11 measured ones by 0.06 mm/s on average, of a range of 1.9."}, "notes": ["The parameters are for atoms at rest. Velocities are for the γ ray of 89.4 keV. The coupling is eQVzz, for the excited level's tabulated quadrupole moment Q of +231 mb (Stone, IAEA, INDC(NDS)-0833, 2021).", "The isomer shift is against Ru metal, from the density at the nucleus by a straight line that is fitted to the measured shifts of 11 sites. Four of those are complex ions, which we calculated in salts of our own choice. We haven't compared this nucleus's calculated couplings with measured ones.", "Spin–orbit coupling is left out, which can move the gradients at and beside Ir and Te. In our tests it moved some heavy elements' by next to nothing, and Bi's in Bi₂Se₃ by over half."], "structure": {"cell": {"a": 6.457, "b": 6.541, "c": 6.583, "alpha": 119.6, "beta": 118.58, "gamma": 90.79}, "sites": [["Ru", "1a", 0, 0, 0], ["Ir", "1e", 0.5, 0.5, 0], ["Te", "2i", 0.2167, 0.7229, 0.1602], ["Te", "2i", 0.2671, 0.4259, 0.4975], ["Te", "2i", 0.2743, 0.0492, 0.8252]], "relaxed_in": "r²SCAN+rVV10", "starting_structure": "a calculated one from the Alexandria database"}, "values": {"sites": {"Ru": {"isomer_shift_mm_per_s": -0.51, "quadrupole_coupling_mm_per_s": -0.13, "Vzz_1e21_V_per_m2": -1.62, "asymmetry": 0.2, "Vzz_axis": "towards a neighbouring Te"}}}, "ground_state": {"method": "r²SCAN+rVV10", "program": "dft", "energy_above_hull_meV_per_atom": 91, "magnetic_order": "none"}, "notes_on_the_results": {"notes": ["By Löwdin's projections, Ru's d orbitals hold 7.55 electrons, and dxy + dx²−y² − (dxz + dyz)/2 − dz² is 0.00, with z along the axis of Vzz. These counts move charge from anions to cations, so they compare only between sites with like neighbours, and to about 0.03 electron. A positive imbalance makes Vzz more positive, but uneven p orbitals, which aren't counted, often outweigh it."]}, "run_times": {"this_property": ["r²SCAN+rVV10 single point with electric field gradients, 2 runs (8 atoms): 38 s (10×10×10 k-mesh) and 71 s (13×13×13 k-mesh) on 16 vCPUs.", "r²SCAN+rVV10 single point (8 atoms, 8×8×8 k-mesh): 26 s on 16 vCPUs (AMD EPYC).", "Together these used 36 vCPU-minutes."]}}